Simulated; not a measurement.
{"formula": "Cs5I4Cl", "space_group": "Immm", "property": "band gap", "method": {"name": "HSE06, without phonons or spin–orbit coupling, but for the values that name the coupling", "program": "dft"}, "notes": ["The change that spin–orbit coupling makes to the gap is from HSE06 made self-consistent with it."], "structure": {"cell": {"a": 5.295, "b": 7.551, "c": 26.643}, "sites": [["Cs", "2a", 0, 0, 0], ["Cs", "4i", 0, 0, 0.2043], ["Cs", "4i", 0, 0, 0.4133], ["I", "4j", 0.5, 0, 0.101], ["I", "4j", 0.5, 0, 0.3081], ["Cl", "2d", 0.5, 0, 0.5]], "relaxed_in": "r²SCAN+rVV10", "starting_structure": "a calculated one from the Alexandria database"}, "values": {"band_gap_eV": 4.97, "gap_type": "direct", "valence_top_at": "Γ", "conduction_bottom_at": "Γ", "least_direct_gap_eV": 4.97, "band_gap_with_spin_orbit_eV": 4.65, "least_direct_gap_with_spin_orbit_eV": 4.65}, "ground_state": {"method": "r²SCAN+rVV10", "program": "dft", "energy_above_hull_meV_per_atom": 53, "band_gap_eV": 4.41, "band_gap_with_spin_orbit_eV": 4.12, "magnetic_order": "none"}, "notes_on_the_results": {"on_the_method": {"known_error": "In our tests on ten ionic halides to which it gave 4 to 6 eV, HSE06 was 1.1 to 2.6 eV narrower than the measured band gap."}}, "run_times": {"this_property": ["HSE06 single point with band energies (10 atoms, 15 k-points, bands at 6 k-points): 21 s on 16 vCPUs (Intel Xeon).", "HSE06 single point (10 atoms, 15 k-points): 34 s on 16 vCPUs (Intel Xeon).", "HSE06+SOC single point (10 atoms, 15 k-points): 2.5 min on 16 vCPUs (Intel Xeon).", "Together these used 54 vCPU-minutes."]}}